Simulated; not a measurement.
{"material": "amorphous Y₀.₇P₀.₃O₁.₈ on monolayer WSe₂", "family": "amorphous insulators on monolayer channels", "design": {"channel": "WSe2", "host": "Y", "guest": "P", "share": 0.3, "nitrogen": 0}, "what": "one periodic stack of amorphous Y₀.₇P₀.₃O₁.₈ and monolayer WSe₂, with two interfaces", "formula": "W12Y31H8O83P13Se24", "method": "A stack is periodic, with one perfect trigonal prismatic sheet of 12 formula units between the two faces of a film of the insulator. The film was melted and quenched alone by the learned potential PET-MAD, with every mass set to 25 u, and four hydrogens on each face, which extra anions balance (two H₂O in an oxide). Restraints kept it within 21 Å, the anions apart, and each hydrogen on an anion near its face. That potential, with D3's dispersion, laid the sheet on the film and set the stack's height. Then r²SCAN+rVV10 relaxed its atoms for up to about eight steps at Γ, and r²SCAN at one other k-point lined up the sheet and the film's middle by the potentials at their atoms. The insulator's edges are medians over 6 cells of the glass alone, which PET-MAD quenched and r²SCAN relaxed. They are from PBE0 with 1/ε∞ of exact exchange, in one snapshot of PET-MAD's zero-point and 300 K vibrations. The sheet is cut from the 2H crystal, as r²SCAN+rVV10 relaxes that. Its edges are the free sheet's in HSE06, each moved as spin–orbit coupling moves r²SCAN's. The code is our DFT code, but for the crystal, the spin–orbit shifts and the glass's ε∞, which are VASP's.", "check_against_measurements": {"summary": "This method failed its check, against 20 barriers for holes by photoemission on MoS₂ and WS₂ of one or more layers. A change of insulator was 1.31 eV off (root mean square), where 0.5 was allowed and predicting no change gives 1.28. The values were 1.0 eV off, and the worst, one each of TiO₂ and ZnO, 2.5 eV. Three changes of channel on silica were 0.95 eV off, against 0.57. Six conduction edges by internal photoemission were from 0.4 eV too low to 1.4 eV too high. These figures are from before hydrogen was tethered to the anions in the melt. The channel's gap, which the barrier for electrons subtracts, is unchecked, as are the density, the permittivity and the bonds.", "properties": {}}, "caveats": ["The barriers rest on the dipoles of the film's faces, which the potential and the assumed amount of hydrogen set, and the standard errors leave that out. The potential feels no long-range field, and nothing keeps a film unpolarised. So a stack's barriers are for the film's middle, between faces whose own can differ by 2 eV. An insulator that is grown on a sheet may meet it quite differently, and its screening of the sheet's gap isn't included.", "A stack has a gap if r²SCAN gives it over 0.3 eV at its one k-point. The others are averaged in, and the mean is unsound if they are the majority.", "By our own rule, a cell is partly crystallised if its cations' strongest Bragg peak is over half a perfect crystal's. Glassy ones have 0.15 to 0.4 of it, and some lie between.", "The hybrid's gaps of these glasses can miss those of real films by about 2 eV either way. Silica's is 9.9 eV against a measured 8.9 (Afanas'ev and Stesmans, 2000).", "The quick quench leaves defects in some films, such as molecules of water, or silicon with under four anions."], "this_stack": {"electron_barrier_ev": 2.531, "hole_barrier_ev": 2.767, "r2scan_gap_at_one_k_point_ev": 2.268}, "mean_of_all_stacks": {"electron_barrier_ev": 3.003, "hole_barrier_ev": 2.295, "percent_with_a_gap": 81.25}, "partly_crystallised": false, "strongest_bragg_peak_of_the_cations": 0.209, "closest_pair_across_without_hydrogen": {"atoms": "Se–O", "angstrom": 3.13}, "hydrogens_on_no_anion": 0, "oxygens_with_two_or_more_hydrogens": 2, "quench_ps": 14.7, "structure_from_learned_potential": {"lattice_angstrom": [[11.424, 0.0, 0.0], [-5.712, 9.894, 0.0], [0.0, 0.0, 25.856]], "sites_fractional": [["W", 0.1711, 0.6858, 0.0623], ["Se", 0.8367, 0.352, 0.9991], ["Se", 0.8355, 0.3532, 0.1277], ["W", 0.3363, 0.0189, 0.0627], ["Se", 0.0035, 0.6865, 0.9983], ["Se", 0.0038, 0.6852, 0.1256], ["W", 0.1697, 0.1856, 0.0637], ["Se", 0.8346, 0.8524, 0.0004], ["Se", 0.836, 0.8506, 0.1279], ["W", 0.3363, 0.5189, 0.0635], ["Se", 0.0019, 0.1856, 0.0002], ["Se", 0.0032, 0.1859, 0.1284], ["W", 0.5036, 0.8519, 0.0634], ["Se", 0.1691, 0.5172, 0.9988], ["Se", 0.1702, 0.5203, 0.1277], ["W", 0.502, 0.3522, 0.0629], ["Se", 0.1696, 0.0197, 0.9988], ["Se", 0.17, 0.0181, 0.1277], ["W", 0.6678, 0.6841, 0.0635], ["Se", 0.3353, 0.3525, 0.9992], ["Se", 0.3365, 0.3522, 0.1279], ["W", 0.8357, 0.0193, 0.0643], ["Se", 0.5027, 0.6851, 0.9988], ["Se", 0.5026, 0.6853, 0.128], ["W", 0.6698, 0.1857, 0.0631], ["Se", 0.3387, 0.8527, 0.9984], ["Se", 0.336, 0.8521, 0.1271], ["W", 0.8355, 0.5182, 0.0625], ["Se", 0.5031, 0.1865, 0.9985], ["Se", 0.5022, 0.1852, 0.1271], ["W", 0.004, 0.8532, 0.063], ["Se", 0.669, 0.5188, 0.9984], ["Se", 0.6688, 0.5176, 0.1269], ["W", 0.0026, 0.3524, 0.0639], ["Se", 0.6707, 0.0191, 0.9992], ["Se", 0.6685, 0.019, 0.1281], ["Y", 0.8627, 0.118, 0.686], ["O", 0.2801, 0.548, 0.7368], ["Y", 0.8551, 0.4652, 0.6467], ["P", 0.8602, 0.4172, 0.8486], ["O", 0.4485, 0.1259, 0.6869], ["Y", 0.1468, 0.9272, 0.5261], ["O", 0.0999, 0.1039, 0.3744], ["O", 0.6539, 0.1976, 0.4063], ["O", 0.1711, 0.2945, 0.8254], ["O", 0.8033, 0.2798, 0.8767], ["O", 0.6773, 0.2715, 0.5074], ["O", 0.9848, 0.0325, 0.254], ["O", 0.0327, 0.5089, 0.5903], ["Y", 0.7557, 0.8875, 0.4043], ["Y", 0.4395, 0.845, 0.8619], ["O", 0.2395, 0.9607, 0.7398], ["O", 0.3343, 0.0448, 0.4749], ["O", 0.262, 0.5757, 0.3935], ["O", 0.3368, 0.827, 0.7013], ["O", 0.0327, 0.117, 0.8868], ["O", 0.9292, 0.7357, 0.7884], ["Y", 0.4852, 0.4067, 0.6781], ["O", 0.9528, 0.4956, 0.4056], ["Y", 0.4264, 0.7936, 0.3639], ["Y", 0.049, 0.3428, 0.5642], ["O", 0.5761, 0.0381, 0.549], ["P", 0.6821, 0.599, 0.4799], ["Y", 0.4286, 0.8863, 0.487], ["O", 0.8984, 0.0968, 0.7711], ["O", 0.9366, 0.8576, 0.5561], ["Y", 0.4828, 0.3578, 0.3336], ["O", 0.8846, 0.8314, 0.3547], ["Y", 0.0929, 0.5048, 0.3423], ["Y", 0.0556, 0.7471, 0.8506], ["O", 0.9709, 0.4137, 0.8124], ["P", 0.1436, 0.7702, 0.2929], ["P", 0.6325, 0.7694, 0.8153], ["O", 0.4722, 0.5733, 0.6455], ["O", 0.6786, 0.5699, 0.3351], ["O", 0.8314, 0.1971, 0.5335], ["Y", 0.3762, 0.0901, 0.8537], ["O", 0.5397, 0.0642, 0.8849], ["Y", 0.1086, 0.2044, 0.2922], ["O", 0.323, 0.6196, 0.8718], ["Y", 0.177, 0.7248, 0.6156], ["O", 0.3333, 0.2797, 0.6156], ["O", 0.0509, 0.2907, 0.3668], ["Y", 0.4988, 0.2561, 0.4571], ["Y", 0.8774, 0.6534, 0.3925], ["O", 0.1494, 0.0558, 0.8202], ["P", 0.6084, 0.6444, 0.3093], ["P", 0.8128, 0.7296, 0.5758], ["P", 0.2938, 0.8577, 0.7531], ["P", 0.3507, 0.1206, 0.7279], ["O", 0.592, 0.7373, 0.3499], ["O", 0.2812, 0.4038, 0.5464], ["O", 0.4301, 0.144, 0.3746], ["O", 0.0524, 0.7896, 0.4437], ["O", 0.0988, 0.7769, 0.2384], ["O", 0.906, 0.1074, 0.4259], ["O", 0.3013, 0.8284, 0.4162], ["O", 0.3078, 0.2231, 0.2824], ["O", 0.1516, 0.2569, 0.451], ["O", 0.1823, 0.1461, 0.546], ["P", 0.6964, 0.1872, 0.5497], ["Y", 0.4664, 0.6438, 0.5682], ["O", 0.5009, 0.497, 0.7517], ["Y", 0.5067, 0.9982, 0.6376], ["O", 0.5712, 0.8814, 0.4299], ["Y", 0.8618, 0.3004, 0.4493], ["O", 0.4673, 0.5288, 0.2953], ["O", 0.2115, 0.7794, 0.5287], ["P", 0.5671, 0.1522, 0.3559], ["Y", 0.1206, 0.0751, 0.6351], ["Y", 0.4708, 0.7193, 0.6969], ["O", 0.7673, 0.6137, 0.5295], ["O", 0.4139, 0.9393, 0.7889], ["O", 0.6694, 0.8858, 0.8531], ["O", 0.493, 0.7417, 0.7913], ["O", 0.9382, 0.5418, 0.8833], ["O", 0.9583, 0.9797, 0.6885], ["O", 0.0137, 0.6611, 0.3229], ["O", 0.0409, 0.6238, 0.682], ["O", 0.0567, 0.4208, 0.4845], ["O", 0.2648, 0.178, 0.7079], ["O", 0.6234, 0.2698, 0.3175], ["Y", 0.957, 0.9355, 0.7654], ["Y", 0.9296, 0.2034, 0.8372], ["O", 0.5397, 0.0159, 0.3361], ["O", 0.5426, 0.5752, 0.4935], ["O", 0.0977, 0.3916, 0.2704], ["O", 0.6922, 0.466, 0.6963], ["Y", 0.9155, 0.8325, 0.2727], ["O", 0.8426, 0.6145, 0.2289], ["O", 0.6049, 0.6359, 0.8402], ["P", 0.166, 0.1733, 0.8553], ["O", 0.6991, 0.2341, 0.6057], ["O", 0.1819, 0.7342, 0.7802], ["O", 0.6382, 0.9587, 0.6777], ["O", 0.7271, 0.7958, 0.7687], ["O", 0.403, 0.7725, 0.6138], ["O", 0.9121, 0.3352, 0.6954], ["Y", 0.3245, 0.4726, 0.4526], ["O", 0.1946, 0.9297, 0.6085], ["O", 0.6925, 0.7325, 0.2646], ["O", 0.4219, 0.1883, 0.7777], ["O", 0.4323, 0.3108, 0.5267], ["Y", 0.7189, 0.5686, 0.7704], ["O", 0.0163, 0.1928, 0.6237], ["O", 0.1925, 0.9086, 0.3182], ["O", 0.9491, 0.8562, 0.8896], ["O", 0.4218, 0.3716, 0.4101], ["P", 0.309, 0.2835, 0.5576], ["O", 0.6912, 0.7493, 0.5804], ["Y", 0.0745, 0.5076, 0.7357], ["O", 0.355, 0.6631, 0.4979], ["O", 0.7516, 0.4254, 0.8178], ["O", 0.2956, 0.2198, 0.8862], ["Y", 0.2164, 0.962, 0.4011], ["O", 0.263, 0.8819, 0.8757], ["O", 0.244, 0.7176, 0.3008], ["O", 0.6894, 0.4904, 0.4479], ["O", 0.8435, 0.659, 0.6182], ["P", 0.0559, 0.1887, 0.4068], ["Y", 0.3627, 0.5052, 0.8042], ["Y", 0.1412, 0.6357, 0.4638], ["O", 0.7624, 0.7315, 0.4494], ["H", 0.9348, 0.6295, 0.2287], ["H", 0.7873, 0.5367, 0.25], ["H", 0.2987, 0.1349, 0.2781], ["H", 0.1248, 0.4365, 0.2374], ["H", 0.6336, 0.137, 0.8857], ["H", 0.2701, 0.5748, 0.902], ["H", 0.98, 0.9543, 0.8925], ["H", 0.8719, 0.8124, 0.9125]]}, "structure_after_r2scan": {"lattice_angstrom": [[11.424, 0.0, 0.0], [-5.712, 9.894, 0.0], [0.0, 0.0, 25.856]], "sites_fractional": [["W", 0.1549, 0.7042, 0.0671], ["Se", 0.821, 0.3703, 0.0023], ["Se", 0.8202, 0.3707, 0.1317], ["W", 0.3206, 0.0366, 0.0668], ["Se", 0.9882, 0.704, 0.0023], ["Se", 0.9866, 0.7028, 0.1308], ["W", 0.1543, 0.2036, 0.0671], ["Se", 0.8205, 0.8712, 0.0032], ["Se", 0.8209, 0.8695, 0.1323], ["W", 0.3211, 0.5373, 0.0673], ["Se", 0.9868, 0.2038, 0.003], ["Se", 0.9885, 0.2045, 0.1323], ["W", 0.4882, 0.8708, 0.0676], ["Se", 0.154, 0.5368, 0.0027], ["Se", 0.1542, 0.5374, 0.1319], ["W", 0.4873, 0.3709, 0.0667], ["Se", 0.1533, 0.0364, 0.0024], ["Se", 0.1548, 0.037, 0.1317], ["W", 0.6542, 0.7034, 0.0673], ["Se", 0.3202, 0.371, 0.0023], ["Se", 0.3211, 0.3704, 0.1318], ["W", 0.8212, 0.0374, 0.068], ["Se", 0.4879, 0.7043, 0.0026], ["Se", 0.4879, 0.7037, 0.1321], ["W", 0.6544, 0.2038, 0.0669], ["Se", 0.3221, 0.87, 0.0025], ["Se", 0.321, 0.8708, 0.1319], ["W", 0.8201, 0.5366, 0.0666], ["Se", 0.4875, 0.2039, 0.0022], ["Se", 0.4871, 0.2039, 0.1312], ["W", 0.9877, 0.8706, 0.0671], ["Se", 0.6541, 0.5376, 0.002], ["Se", 0.6538, 0.5364, 0.1316], ["W", 0.9871, 0.3705, 0.0673], ["Se", 0.6556, 0.0371, 0.0029], ["Se", 0.6542, 0.0378, 0.1323], ["Y", 0.8578, 0.1106, 0.6803], ["O", 0.2851, 0.5456, 0.7349], ["Y", 0.8565, 0.4613, 0.6453], ["P", 0.8681, 0.4096, 0.8455], ["O", 0.4248, 0.1143, 0.6852], ["Y", 0.1639, 0.9238, 0.5253], ["O", 0.1048, 0.0986, 0.3739], ["O", 0.6689, 0.2042, 0.4043], ["O", 0.1726, 0.2845, 0.8249], ["O", 0.7971, 0.2753, 0.8758], ["O", 0.6862, 0.2672, 0.5061], ["O", 0.9882, 0.0178, 0.2545], ["O", 0.0341, 0.5041, 0.589], ["Y", 0.7681, 0.8869, 0.3991], ["Y", 0.4348, 0.8415, 0.8596], ["O", 0.2257, 0.9371, 0.7411], ["O", 0.3465, 0.0427, 0.4747], ["O", 0.2745, 0.5747, 0.3927], ["O", 0.3293, 0.8132, 0.6992], ["O", 0.0127, 0.1038, 0.8838], ["O", 0.9332, 0.7456, 0.785], ["Y", 0.4862, 0.4058, 0.6836], ["O", 0.964, 0.4935, 0.4045], ["Y", 0.4375, 0.7945, 0.3611], ["Y", 0.0588, 0.3424, 0.5634], ["O", 0.5823, 0.0341, 0.548], ["P", 0.6982, 0.6037, 0.4804], ["Y", 0.4418, 0.88, 0.4857], ["O", 0.916, 0.1001, 0.762], ["O", 0.9578, 0.8724, 0.5616], ["Y", 0.485, 0.353, 0.3339], ["O", 0.8964, 0.825, 0.3515], ["Y", 0.107, 0.5048, 0.3407], ["Y", 0.0495, 0.7449, 0.8487], ["O", 0.9614, 0.3839, 0.8079], ["P", 0.1666, 0.7764, 0.2935], ["P", 0.659, 0.7937, 0.8087], ["O", 0.4882, 0.5776, 0.6491], ["O", 0.6826, 0.5645, 0.3359], ["O", 0.8389, 0.1944, 0.5347], ["Y", 0.362, 0.084, 0.8532], ["O", 0.5308, 0.0601, 0.8827], ["Y", 0.1083, 0.195, 0.2898], ["O", 0.3202, 0.6168, 0.8704], ["Y", 0.1818, 0.7155, 0.6156], ["O", 0.3358, 0.2751, 0.6193], ["O", 0.0629, 0.2901, 0.3654], ["Y", 0.509, 0.2568, 0.4587], ["Y", 0.8892, 0.6521, 0.3923], ["O", 0.1384, 0.0407, 0.8224], ["P", 0.6158, 0.6381, 0.3069], ["P", 0.8303, 0.7395, 0.5772], ["P", 0.2862, 0.839, 0.7519], ["P", 0.3235, 0.0977, 0.7265], ["O", 0.6045, 0.7405, 0.3443], ["O", 0.2944, 0.4018, 0.5479], ["O", 0.4416, 0.1457, 0.3763], ["O", 0.0634, 0.7893, 0.4443], ["O", 0.1117, 0.7881, 0.2417], ["O", 0.9146, 0.1089, 0.4244], ["O", 0.3131, 0.8254, 0.4161], ["O", 0.3083, 0.2141, 0.2841], ["O", 0.1613, 0.2558, 0.4497], ["O", 0.1968, 0.1448, 0.5452], ["P", 0.7026, 0.1833, 0.5493], ["Y", 0.479, 0.6417, 0.5701], ["O", 0.505, 0.4888, 0.7605], ["Y", 0.4935, 0.9937, 0.6347], ["O", 0.5829, 0.8774, 0.4271], ["Y", 0.872, 0.2997, 0.4484], ["O", 0.4726, 0.5238, 0.2948], ["O", 0.2232, 0.7732, 0.5278], ["P", 0.5772, 0.1547, 0.3553], ["Y", 0.1071, 0.0583, 0.6281], ["Y", 0.4869, 0.7304, 0.6976], ["O", 0.7938, 0.6327, 0.5283], ["O", 0.4109, 0.9237, 0.7852], ["O", 0.7, 0.9294, 0.837], ["O", 0.5041, 0.7346, 0.7967], ["O", 0.9601, 0.5362, 0.8777], ["O", 0.9365, 0.9593, 0.6767], ["O", 0.0415, 0.6752, 0.3275], ["O", 0.042, 0.6136, 0.6822], ["O", 0.0687, 0.4192, 0.4836], ["O", 0.2157, 0.1299, 0.709], ["O", 0.6266, 0.2698, 0.3158], ["Y", 0.9753, 0.9429, 0.7533], ["Y", 0.8839, 0.1557, 0.834], ["O", 0.5523, 0.0191, 0.3361], ["O", 0.5584, 0.5735, 0.4966], ["O", 0.0967, 0.3837, 0.2694], ["O", 0.6928, 0.4664, 0.6955], ["Y", 0.9231, 0.8158, 0.2694], ["O", 0.8428, 0.5746, 0.2404], ["O", 0.6814, 0.697, 0.8424], ["P", 0.1512, 0.1603, 0.8562], ["O", 0.6991, 0.2305, 0.6046], ["O", 0.1775, 0.7155, 0.7799], ["O", 0.6281, 0.9596, 0.677], ["O", 0.7254, 0.8052, 0.7556], ["O", 0.4094, 0.7672, 0.6133], ["O", 0.9083, 0.3272, 0.6904], ["Y", 0.3352, 0.4722, 0.4532], ["O", 0.2166, 0.9261, 0.6077], ["O", 0.6999, 0.716, 0.2606], ["O", 0.3972, 0.1743, 0.7748], ["O", 0.4475, 0.3077, 0.5318], ["Y", 0.7287, 0.5747, 0.7694], ["O", 0.0221, 0.192, 0.6214], ["O", 0.238, 0.9158, 0.3192], ["O", 0.9218, 0.8262, 0.8924], ["O", 0.4344, 0.3725, 0.4121], ["P", 0.321, 0.281, 0.5605], ["O", 0.7066, 0.756, 0.5807], ["Y", 0.0717, 0.489, 0.7334], ["O", 0.3699, 0.6598, 0.4981], ["O", 0.7681, 0.4355, 0.8153], ["O", 0.2737, 0.1971, 0.8911], ["Y", 0.2285, 0.9602, 0.4008], ["O", 0.2593, 0.8745, 0.8721], ["O", 0.2575, 0.7108, 0.2962], ["O", 0.7066, 0.4927, 0.4506], ["O", 0.8592, 0.6646, 0.6183], ["P", 0.0654, 0.1881, 0.4056], ["Y", 0.3486, 0.4961, 0.8033], ["Y", 0.152, 0.6339, 0.4622], ["O", 0.7694, 0.7315, 0.4465], ["H", 0.9191, 0.5614, 0.2348], ["H", 0.781, 0.504, 0.2635], ["H", 0.3007, 0.1265, 0.279], ["H", 0.1168, 0.4268, 0.236], ["H", 0.6229, 0.1362, 0.8855], ["H", 0.2504, 0.5705, 0.896], ["H", 0.9514, 0.9224, 0.8939], ["H", 0.8274, 0.7814, 0.88]]}, "definitions": "The barrier for holes is the channel's valence edge less the insulator's, and that for electrons is the insulator's conduction edge less the channel's. By our own rule, the glass's valence edge passes over one filled level for every 20 anions, which in oxides usually puts it 0.2 to 0.7 eV under the highest, and with nitrogen can put it further. Its conduction edge passes over up to as many empty levels that are spread over fewer than ten atoms.", "run_times": ["r²SCAN and HSE06 on the channel in our DFT code, 2 runs (3 to 12 atoms): 24 to 45 s each on 16 vCPUs (AMD EPYC, Intel Xeon).", "melt, quench and vibrations of the glass with PET-MAD, 6 runs (101 atoms): 1,452 to 2,289 s each on 4 vCPUs (AMD EPYC).", "r²SCAN relaxation of the glass in our DFT code, 6 runs (101 atoms): 129 to 437 s each on 16 vCPUs (AMD EPYC).", "levels of the glass in our DFT code, once with HSE06 and twice with dielectric-dependent PBE0, 6 runs (101 atoms): 184 to 382 s each on 16 vCPUs (AMD EPYC).", "melt and quench of the film with PET-MAD, 16 runs (135 atoms): 2,142 to 3,860 s each on 4 vCPUs (AMD EPYC).", "relaxation of the sheet on the film with PET-MAD and D3, 16 runs (171 atoms): 523 to 756 s each on 4 vCPUs (AMD EPYC).", "r²SCAN+rVV10 relaxation of the stack in our DFT code, 16 runs (171 atoms): 76 to 296 s each on 16 vCPUs (AMD EPYC, Intel Xeon)."]}